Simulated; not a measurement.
{"formula": "La2Ni4AgSb3", "space_group": "P-4m2", "property": "relaxed structure and formation energy", "method": {"name": "r²SCAN", "program": "dft", "known_error": "On compounds other than oxides and halides in our tests, it missed measured formation enthalpies by 0.06 eV per atom and volumes by 1.6% on average. Its competing phases and elements may have used any of our builds. Put on one zero, their energies agreed within 0.13 meV per atom in nine of ten, but about one magnetic run in fifty ended in another state."}, "notes": ["A learned potential took the relaxation's first steps, and DFT finished it. No distortion of lower symmetry was looked for, except any that an order of spins or orbitals brings, so the crystal may be unstable against one.", "The values with spin–orbit coupling rest on a further run, with no atom moved. All the others leave it out.", "The hull is built from a list of measured and predicted phases of these elements, in the same method. Most of those were relaxed by a learned potential and then loosely by DFT, which in a few left the potential's cell as it was.", "In our tests the cohesive energies of 22 transition metals missed by 0.4 eV per atom on average, and a compound carries its elements' errors in proportion.", "The states at the Fermi level are averaged over about 0.1 eV.", "A label such as Ni1 counts that element's sites, in the structure's order.", "The formation energy is relative to double hcp La, ferromagnetic fcc Ni, fcc Ag and rhombohedral Sb.", "Our list of phases has no other structure of this formula, so none was compared."], "structure": {"cell": {"a": 4.435, "c": 10.033}, "sites": [["La", "2g", 0, 0.5, 0.2412], ["Ni", "1a", 0, 0, 0], ["Ni", "1b", 0.5, 0.5, 0], ["Ni", "2g", 0, 0.5, 0.6241], ["Ag", "1c", 0.5, 0.5, 0.5], ["Sb", "1d", 0, 0, 0.5], ["Sb", "2g", 0, 0.5, 0.8723]], "relaxed_in": "r²SCAN", "before_relaxation": {"source": "a calculated one from the Alexandria database", "space_group": "P-4m2", "cell": {"a": 4.454, "c": 10.118}, "sites": [["La", "2g", 0, 0.5, 0.2416], ["Ni", "1a", 0, 0, 0], ["Ni", "1b", 0.5, 0.5, 0], ["Ni", "2g", 0, 0.5, 0.6258], ["Ag", "1c", 0.5, 0.5, 0.5], ["Sb", "1d", 0, 0, 0.5], ["Sb", "2g", 0, 0.5, 0.872]]}}, "values": {"formation_energy_eV_per_atom": -0.654, "energy_above_hull_meV_per_atom": 24, "cohesive_energy_eV_per_atom": 4.35, "band_gap_eV": 0.0, "states_at_fermi_level_per_eV_per_atom": 0.44, "unenhanced_sommerfeld_coefficient_mJ_per_K2_per_mol_of_atoms": 1.05, "density_g_per_cm3": 8.29, "volume_Å3_per_atom": 19.73, "magnetic_order": "none", "formation_energy_with_spin_orbit_eV_per_atom": -0.652, "band_gap_with_spin_orbit_eV": 0.0, "states_at_fermi_level_with_spin_orbit_per_eV_per_atom": 0.45, "dimensions_of_bonding": 3, "is_polar": false, "nearest_neighbours_Å": {"Ni–Sb": 2.49, "Ni–Ag": 2.54, "La–Ni": 3.28}, "neighbours": {"La": "8 Ni (4 at 3.28 and 4 at 3.41 Å), 6 Sb (4 at 3.34 and 2 at 3.41 Å) and 2 Ag at 3.41 Å [1 more Sb at 3.70 Å]", "Ni1 and Ni2": "4 Sb at 2.56 Å, 4 Ni at 3.14 Å and 4 La at 3.28 Å", "Ni3": "3 Sb (1 at 2.49 and 2 at 2.54 Å), 2 Ag at 2.54 Å and 4 La at 3.41 Å", "Ag": "4 Ni at 2.54 Å, 4 Sb at 3.14 Å and 4 La at 3.41 Å [distorted cuboctahedron]", "Sb1": "4 Ni at 2.54 Å, 4 Ag at 3.14 Å and 4 La at 3.41 Å [distorted cuboctahedron]", "Sb2": "5 Ni (1 at 2.49 and 4 at 2.56 Å) and 4 La at 3.34 Å [1 more La at 3.70 Å]"}, "lowest_mixture_of_other_formulas": [{"formula": "LaNi2Sb2", "space_group": "P4/nmm", "share_of_atoms": 0.5, "formation_energy_eV_per_atom": -0.742, "structure_is_by_analogy": true}, {"formula": "LaSb", "space_group": "Fm-3m", "share_of_atoms": 0.2, "formation_energy_eV_per_atom": -1.534, "structure_is_from": "the Materials Project"}, {"formula": "Ni", "share_of_atoms": 0.2}, {"formula": "Ag", "share_of_atoms": 0.1}], "energy_above_that_mixture_meV_per_atom": 24}, "notes_on_the_results": {"notes": ["No lower state came from starting with parallel spins."]}, "run_times": {"relaxation_and_ground_state": ["The learned potential PET-OMat, first guess at the structure, which DFT may not use (10 atoms): 11 s on 4 vCPUs (AMD EPYC).", "r²SCAN single point, 5 runs (10 atoms): from 16 s (192 k-points, light settings) to 32 s (192 k-points, spin-polarised, light settings) on 4 vCPUs (AMD EPYC), summing to 2.1 min.", "r²SCAN relaxation (10 atoms, 196 k-points, 5 steps): 37 s on 4 vCPUs (AMD EPYC).", "r²SCAN single point with band energies (10 atoms, 256 k-points, bands at 115 k-points): 16 s on 16 vCPUs (AMD EPYC).", "r²SCAN single point with density of states (10 atoms, 147 k-points, 1,176-point k-mesh for the density of states): 10 s on 16 vCPUs (AMD EPYC).", "r²SCAN+SOC single point with density of states (10 atoms, 147 k-points, 1,176-point k-mesh for the density of states): 52 s on 16 vCPUs (AMD EPYC).", "Together these used 32 vCPU-minutes."]}}